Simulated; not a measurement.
{"formula": "RbAg2Hg2F7", "space_group": "Immm", "property": "effective masses", "method": {"name": "r²SCAN without spin–orbit coupling or phonons, as the bare bands' conductivity masses, averaged over each edge's carriers at 300 K", "program": "The DFT code and BoltzTraP2 26.3.1"}, "notes": ["A carrier's mass is the harmonic mean over directions.", "The distance to the next band is the least at one k-point, among the states within 0.1 eV of the edge.", "Spin–orbit coupling on its heavy atoms can change the masses markedly.", "Values are capped at 50 mₑ. A heavier mass is only rough, and the interpolation's noise can make it far too light.", "Coordinates of k are in the reciprocal axes of the conventional cell.", "The remaining notes are on the crystal's structure and ground state.", "r²SCAN puts Cu's and Ag's filled d levels too high, so such a compound's gap is typically 1 to 2 eV too narrow, and can close."], "caution": "Some of these results are doubtful; see the notes after them.", "values": {"electron_mass_mₑ": 0.42, "electron_masses_by_direction_mₑ": {"along a": 0.4, "along c": 0.41, "along b": 0.46}, "electron_density_of_states_mass_mₑ": 0.42, "effective_density_of_conduction_states_at_300_K_per_cm3": 6.7e+18, "conduction_bottom_at": "Γ", "distance_to_the_next_conduction_band_eV": 1.76, "hole_mass_mₑ": 2.0, "hole_masses_by_direction_mₑ": {"along b": 0.84, "along a": 3.3, "along c": "over 50"}, "hole_density_of_states_mass_mₑ": 6.0, "effective_density_of_valence_states_at_300_K_per_cm3": 3.7e+20, "valence_top_at": "zone-boundary point k = (0.5, 0.5, 0)", "distance_to_the_next_valence_band_eV": 0.0}, "structure": {"cell": {"a": 4.469, "b": 4.785, "c": 19.537}, "sites": [["Rb", "2a", 0, 0, 0], ["Ag", "4j", 0.5, 0, 0.2257], ["Hg", "4i", 0, 0, 0.3853], ["F", "2c", 0.5, 0.5, 0], ["F", "4i", 0, 0, 0.2652], ["F", "4j", 0.5, 0, 0.1017], ["F", "4j", 0.5, 0, 0.3793]], "relaxed_in": "r²SCAN", "starting_structure": "a calculated one from the Alexandria database"}, "ground_state": {"method": "r²SCAN", "program": "dft", "energy_above_hull_meV_per_atom": 55, "magnetic_order": "none"}, "notes_on_the_results": {"notes": ["Holes, whose edge lies at the zone-boundary point k = (0.5, 0.5, 0): 0.84 mₑ along b, 3.30 along a and 14000 along c, with a harmonic mean of 2.00. Their density-of-states mass, with all bands and valleys, is 6.00 mₑ. Two bands meet at the edge, to within 5 meV.", "The gap of these bands, 0.11 eV, is well under HSE06's with spin–orbit coupling, 1.44, so their edges may be other states than the real ones, or have other shapes."], "on_the_method": {"known_error": "These bands' gap is far from HSE06's, which our tests don't cover, and a light band's mass can then be off by a factor of two or more."}}, "run_times": {"this_property": ["r²SCAN single point with band energies, 3 runs (12 atoms, 147 k-points): from 24 s (bands at 31 k-points) to 39 s (bands at 50 k-points) on 4 vCPUs (Intel Xeon), summing to 95 s.", "r²SCAN single point with band energies, 4 runs (12 atoms, 147 k-points): from 6 s (bands at 177 k-points) to 23 s (bands at 320 k-points) on 16 vCPUs, summing to 57 s.", "BoltzTraP2, band interpolation and Boltzmann transport (12 atoms, 3 bands, 477 irreducible k-points): 14 s on 4 vCPUs (AMD EPYC).", "Together these used 22 vCPU-minutes."]}}